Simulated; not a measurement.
{"step": "Ti(CH3CH(CH3)OH)(NH)* → Ti(NH)* + CH3CH(CH3)OH*", "face": "TiN(100)", "about": "Part of a network of reactions for the thermal atomic layer deposition of TiN on itself. The slab was cut from the crystal at rev-vdW-DF2's lattice (a = 4.230 Å), and is 6.4 Å thick, with its lowest 50% of atoms held and N and Ti outermost. In rev-vdW-DF2 it had the lowest surface energy of 6 endings with the film's own formula, of 6 low-index faces that aren't polar, each in its smallest cell. In rev-vdW-DF2's tests of this slab with Cl, CO and an adatom, a finer k-mesh than the energies' moved an energy of adsorption by up to 0.03 eV (1.4%), a wider cell (where the site was the same) by 0.010 eV (0.5%), and more held layers by 0.12 eV (6.2%), where the percentages are of those energies' mean size. Its low work function can bring the program's warning of density in the vacuum, but 7.5 Å more vacuum moved the energies of NH₃, NH₂ and Br by under 0.001 eV (0.1% of their binding). Vibrations are taken on a rigid slab, so by the reduced mass the stretch of a bond to one of its N, other than H's, can be a quarter or more too low.", "method": "Plane-wave PAW DFT in our DFT code. rev-vdW-DF2 made the structures and vibrations, from starts that learned potentials proposed, and r²SCAN+rVV10, optB88-vdW and RPBE are single points on those structures. optB88-vdW is close kin to rev-vdW-DF2, so their agreement shows little, and RPBE has no dispersion, so it binds large fragments too weakly. A star marks what is adsorbed. Each fragment is alone in its cell on a clean face, where a film that grows is crowded and rough. Energies are electronic, with no zero-point energy unless they say so. The slab is Ti48N48, with its lowest 48 atoms held, in a cell of 1.07 nm² by 25 Å, with a dipole correction. Its k-mesh is 2×2 shifted for structures and 3×3 for energies, which are extrapolated from a Gaussian smearing of 0.2 eV. Each energy had a search for lower electronic states. rev-vdW-DF2's also tested for a magnet, and the other methods have spin only where it found one. Wavenumbers are with the slab held still, so by the reduced mass the stretch of a bond to one of its atoms is too low, by up to about half where that atom is much the lighter. Reactants and products are each at their lowest found, and apart, from runs that aren't among those timed here. Atoms count as bonded within 1.22 times the sum of their covalent radii plus 0.1 Å, and hollows of different stacking aren't told apart.", "search": "The learned potential PET-MAD began 18 scans and 40 guesses with the bonds half made, and refined the lowest, which it also tried at 24 other places. Another learned potential climbed from 32 copies of the lowest tops. DFT tried 4 of the lowest paths, and a lower one may exist. Moves between sites and conformers are taken to be faster than the step. One calculator jumped between all these structures, which is the likely cause of any warning on its trajectory's energy.", "known_errors": ["Against 15 barriers of small molecules on Ru, Rh, Ir and NiAl, derived from measurements (three are those of functionals that match molecular beams, one of them RPBE), the mean absolute error was 0.41 eV (46% of the mean size) in rev-vdW-DF2, 0.50 (55%) in r²SCAN+rVV10, 0.35 (39%) in optB88-vdW and 0.16 (18%) in RPBE. On average rev-vdW-DF2 put the 7 from the gas 0.56 eV (77%) too low, the 5 splittings on the surface 0.29 eV (31%) too low and the 3 recombinations 0.28 eV (22%) too high. In rev-vdW-DF2, 29 differences between them of over 0.2 eV (0.87 on average) were 58% off, and 86% had the right sign. So rev-vdW-DF2 missed our pass mark (0.2 eV and 25%, with differences under 50% off and 85% right in sign). RPBE met it. Trends between faces are barely tested. No measured case had a halogen, a precursor or a large ligand, or was on Mo or a silicide.", "In all 26 whole reactions that were checked against tabulated enthalpies (of metal halides, carbonyls and RuO₄), all four methods put the way from the gaseous precursor to the film too far uphill, by a mean 1.6 to 1.9 eV a molecule (47% to 57% of the mean size). Their spread doesn't show this error, and how it's shared among the steps is unknown.", "A random 162 steps were searched again on PET-MAD alone, about three times as hard and from another seed. In rev-vdW-DF2 its top was over 0.1 eV lower (about 14% of a typical barrier) in 24, and that much higher in 11. Only 10 of the lower ones were converged saddles that lead to the products, and those were at most 0.5 eV lower.", "As a test of the program alone, VASP made r²SCAN+rVV10 single points on the same structures for 1099 steps of smaller fragments without spin. Its barriers differed from our DFT code's by a mean 0.004 eV (0.6% of their mean size), and by at most 0.03."], "outcome": "The top is a saddle that was converged on DFT's forces, with a negative curvature along its mode. DFT relaxations from its two sides gave the structures before and after it. Those could stop at 0.05 eV/Å, so either may be a shelf and no true minimum.", "top_above_the_reactants_eV": {"r²SCAN+rVV10": 0.95, "optB88-vdW": 0.91, "RPBE": 0.76}, "reaction_energy_eV": {"rev-vdW-DF2": 0.71, "r²SCAN+rVV10": 0.78, "optB88-vdW": 0.71, "RPBE": 0.57, "range": "0.21 eV, 30% of their mean size (0.07 eV without RPBE)", "signs": "agree"}, "rates": {"about": "By transition-state theory, at kT/h over the highest in free energy of the top and the two sides, with no tunnelling, diffusion or count of equivalent paths. Where two fragments meet, a constant is per site, and is to be multiplied by both coverages. The adsorbate's atoms vibrate harmonically on a rigid slab, with imaginary modes and those under 50 cm⁻¹ raised to that, which understates the entropy of what is loosely bound.", "°C": [200, 300, 400], "forward": {"rev-vdW-DF2_zero_point_change_to_the_top_eV": -0.02, "rev-vdW-DF2_prefactor_over_the_top_at_300_°C_per_s": "1.2e+13", "log10_rate_constant_per_s": {"rev-vdW-DF2": [3.4, 5.2, 6.4], "r²SCAN+rVV10": [3.1, 4.9, 6.2], "optB88-vdW": [3.6, 5.3, 6.5], "RPBE": [5.1, 6.5, 7.6], "range": [2.0, 1.6, 1.4], "range_without_RPBE": [0.5, 0.4, 0.3]}}, "backward": {"rev-vdW-DF2_zero_point_change_to_the_top_eV": -0.04, "rev-vdW-DF2_prefactor_over_the_top_at_300_°C_per_s": "1.9e+12", "log10_rate_constant_per_s": {"rev-vdW-DF2": [10.5, 10.8, 11.0], "r²SCAN+rVV10": [10.9, 11.2, 11.3], "optB88-vdW": [10.5, 10.8, 11.1], "RPBE": [10.6, 10.9, 11.1], "range": [0.4, 0.4, 0.3], "range_without_RPBE": [0.4, 0.4, 0.3]}}}, "in_rev-vdW-DF2": {"apart": {"Ti(CH3CH(CH3)OH)(NH)*": "Ti to 1 N and 4 Ti; O to 1 Ti; N to 1 Ti", "Ti(NH)*": "Ti to 1 N and 4 Ti; N to 1 Ti", "CH3CH(CH3)OH*": "O to 1 Ti"}, "along_the_path": {"before": {"eV_against_the_top_on_the_structures_mesh": -0.82, "parting_Ti1–O12_Å": 2.1, "bonded": "Ti to 1 N and 4 Ti; N to 1 Ti"}, "top": {"eV_against_the_top_on_the_structures_mesh": 0.0, "parting_Ti1–O12_Å": 3.82, "bonded": "Ti to 1 N and 4 Ti; N to 1 Ti"}, "after": {"eV_against_the_top_on_the_structures_mesh": -0.28, "parting_Ti1–O12_Å": 4.68, "bonded": "Ti to 1 N and 4 Ti; O to 1 Ti; N to 1 Ti"}}, "at_the_top": {"bonds_to_the_slab_Å": {"Ti1–N(s)": [1.91], "Ti1–Ti(s)": [2.83, 2.91, 3.08, 3.1], "N14–Ti(s)": [2.09]}, "own_bonds_Å": {"C2–C6": 1.52, "C6–C8": 1.53, "C6–O12": 1.44, "Ti1–N14": 1.8}, "bader_charge_e": -0.01, "bader_charges_e": {"Ti1": 1.1, "C2": 0.01, "C6": 0.52, "C8": -0.01, "O12": -1.13, "N14": -1.34}, "work_function_eV": {"clean": 3.17, "with_it": 2.72}, "d_band_centre_of_the_bonded_atoms_when_clean_eV": 0.79, "largest_move_of_a_slab_atom_Å": 0.21, "wavenumbers_cm-1": "49i 43 61 74 84 97 124 139 164 213 265 271 306 320 365 424 451 479 698 746 801 897 912 929 1072 1105 1149 1291 1310 1324 1350 1363 1421 1434 1441 1459 2800 2899 2937 2951 2984 3000 3019 3083 3446", "structure_Å": "Ti1 0.00 0.00 1.94; C2 2.00 4.28 3.39; H3 1.70 4.74 4.34; H4 2.78 4.90 2.92; H5 1.11 4.27 2.73; C6 2.52 2.86 3.60; H7 3.38 2.88 4.29; C8 1.44 1.94 4.17; H9 1.09 2.26 5.17; H10 1.82 0.91 4.26; H11 0.55 1.96 3.50; O12 3.02 2.30 2.38; H13 2.28 2.31 1.70; N14 -1.73 -0.44 2.11; H15 -2.51 -0.69 2.73; Ti(s) -0.35 2.06 -0.09; Ti(s) 2.27 0.30 -0.15; Ti(s) -2.03 -0.53 0.04; Ti(s) 0.54 -2.25 -0.09; N(s) 0.12 -0.09 0.04"}}, "run_times": ["a search for a fragment's poses with the learned potential PET-MAD (111 atoms): 1,088 s on 16 vCPUs (Intel Xeon).", "a search for a step's saddles with the learned potential PET-MAD (111 atoms): 2,013 s on 16 vCPUs (Intel Xeon).", "rev-vdW-DF2 search for a saddle and its ends in our DFT code, with the learned potential PET-MAD choosing the steps, 2 runs (111 atoms): 1,451 to 3,964 s each on 16 vCPUs (Intel Xeon).", "rev-vdW-DF2 relaxation of a slab in our DFT code (96 atoms): 72 s on 16 vCPUs (Intel Xeon).", "rev-vdW-DF2 single point on a slab in our DFT code, with a search for lower electronic states, 3 runs (96 to 111 atoms): 53 to 651 s each on 16 vCPUs (AMD EPYC, Intel Xeon).", "r²SCAN+rVV10 single point on a slab in our DFT code, with a search for lower electronic states, 2 runs (96 to 111 atoms): 141 to 320 s each on 16 vCPUs (AMD EPYC, Intel Xeon).", "optB88-vdW single point on a slab in our DFT code, with a search for lower electronic states, 2 runs (96 to 111 atoms): 53 to 67 s each on 16 vCPUs (AMD EPYC).", "RPBE single point on a slab in our DFT code, with a search for lower electronic states, 2 runs (96 to 111 atoms): 68 to 125 s each on 16 vCPUs (AMD EPYC, Intel Xeon).", "searches for saddles and their ends with a learned potential, and not DFT (111 atoms): 34 s on one shared H100.", "rev-vdW-DF2 force constants of an adsorbate by finite differences in our DFT code, 3 runs (111 atoms): 442 to 1,905 s each on 16 vCPUs (AMD EPYC, Intel Xeon)."]}